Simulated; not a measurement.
{"formula": "Ti4AlSn", "space_group": "C2/m", "property": "orbital make-up of the electronic states", "method": {"name": "r²SCAN, with Löwdin's projections of the states", "program": "our DFT code", "known_error": "In our tests on 61 crystals, our DFT code and VASP agreed within 0.05 eV on a centre and 1 point on a share nine times in ten, but another choice of orbitals often changes a share by 10 to 60% of itself, and typically moves a centre by 0.1 eV, or by 0.3 for an early metal's d and 0.7 for a metal's p."}, "notes": ["Our DFT code projects the states on free atoms' orbitals, made orthogonal by Löwdin's method, and our own script averages over energy, so counts and shares are approximate.", "A shell's centre is the mean energy of the middle 80% of its filled states, over all its element's atoms, and its marks are the means around their 10% and 90% points. Its count includes its share of the bonds, so a formally empty shell has one too.", "Energies are from the Fermi level, and states are counted down to −17 eV. A shell may have gaps between its marks, so its centre is a mean and needn't be a level. Weight in a distant band can pull a mark far out, and the centre too.", "Densities of states are of both spins, and are converged to about 5%, except beside narrow peaks and in dips. Those at the Fermi level are averaged over about 0.1 eV, so beside a steep edge they take in its tail.", "The rest of the states lies in shells that aren't named, such as most elements' outer s, or in no orbital, as between the atoms. Most metals' empty p shells aren't projected on, so their neighbours' counts and shares take in part of that weight.", "These states are calculated without spin–orbit coupling, which would split Sn 5p."], "values": {"filled_shells": {"Ti 3d": {"electrons_per_atom": 2.9, "centre_eV": -1.21, "lower_mark_eV": -3.4, "upper_mark_eV": -0.3}, "Al 3p": {"electrons_per_atom": 2.6, "centre_eV": -2.47, "lower_mark_eV": -5.3, "upper_mark_eV": -0.6}, "Sn 5s": {"electrons_per_atom": 1.3, "centre_eV": -8.21, "lower_mark_eV": -9.9, "upper_mark_eV": -4.3}, "Sn 5p": {"electrons_per_atom": 3.1, "centre_eV": -3.27, "lower_mark_eV": -6.0, "upper_mark_eV": -1.1}}, "states_at_the_fermi_level_per_eV_per_atom": 0.56, "mean_states_per_eV_per_atom_in_ranges_from_the_fermi_level": {"−1.5 to 0 eV": 1.13, "−0.3 to 0 eV": 0.63, "0 to 0.3 eV": 0.69, "0 to 1.5 eV": 1.05}, "shares_at_the_fermi_level_percent": {"Ti 3d": 88, "Al 3p": 4, "Sn 5p": 4, "the rest": 4}, "states_at_the_fermi_level_per_eV_per_atom_of_its_element": {"Ti 3d": 0.74, "Al 3p": 0.14, "Sn 5s": 0.009, "Sn 5p": 0.12}}, "structure": {"cell": {"a": 9.911, "b": 3.099, "c": 7.336, "beta": 111.71}, "sites": [["Ti", "4i", 0.3312, 0, 0.6719], ["Ti", "4i", 0.3322, 0, 0.1599], ["Al", "2a", 0, 0, 0], ["Sn", "2c", 0, 0, 0.5]], "relaxed_in": "r²SCAN", "starting_structure": "a calculated one from the Alexandria database"}, "ground_state": {"method": "r²SCAN", "program": "our DFT code", "energy_above_hull_meV_per_atom": 69, "magnetic_order": "none"}, "notes_on_the_results": {"notes": ["Within 1.5 eV of the Fermi level the density of states, per eV and atom and averaged over about 0.1 eV, is highest (1.73) at −0.55 eV. It stays above half of that from −1.28 to −0.28 eV. Within 1.5 eV of the Fermi level it is lowest (0.53) at the lower end of that range."]}, "run_times": {"this_property": ["Our DFT code, r²SCAN single point with density of states (6 atoms, 720 k-points, 4,840-point k-mesh for the density of states): 29 s on 16 vCPUs (AMD EPYC)."]}}